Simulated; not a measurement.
{"material": "amorphous SiO₂/largely crystalline HfO₂ with an oxide layer of 50% In and 50% Nd", "family": "dipole layers between amorphous silica and largely crystalline hafnia", "design": {"dopant": "Nd", "codopant": "In", "share": 50}, "added_cations_1e14_per_cm2": {"In": 3.63, "Nd": 3.63}, "method": "Learned potentials made this structure. NEP89 quenched the two films, and PET-MAD relaxed them, and then, with every mass set to 25 u, melted the middle of the stack at 5000 K, held it at 3200 K for 4.5 ps, cooled it to 1400 K in 9 ps and then to 100 K, and relaxed it. r²SCAN in our DFT code at 500 eV (PAW, Γ point, dipole correction) then relaxed it for up to 12 steps, towards 0.12 eV/Å. Atoms tagged 0 stayed where the potentials put them, and those tagged 2 moved as one body. The undoped stacks' and crystalline oxides' values were calculated beforehand in our DFT code, with the same PAW files. A threshold shift is the vacuum step of a blank, which is the same stack with a layer of HfO₂, less this stack's. The learned potential is poor for open 4f shells, so it melted La in place of Nd, and only the DFT relaxation tells the two apart. There Nd is trivalent, with its 4f electrons held in the core, so their levels are left out of the gap.", "check_against_measurements": "This method missed its check: for six elements, differences between mean shifts were 0.32 V off, where 0.25 was allowed and predicting no change gives 0.44. That supports a large change's direction, and not its size. The other quantities are unchecked. No measured shift was compared for In. No measured shift was compared for Nd.", "limits": "There is no silicon channel, gate metal or fixed charge, and the layer was put at the interface by hand. The potentials have no explicit long-range electrostatics. PET-MAD's energies favour large dipoles more than r²SCAN's do, so it probably exaggerates differences between layers. The slab's free faces can set its gap. The melt's height is fixed by an assumed volume for each oxide, which the added thickness mostly repeats.", "note": "This is one small glass. Its step scatters from glass to glass by 0.6 to 1.2 V, depending on the layer, so only the mean of many is a prediction. A state's shares are as our DFT code divides it among the atoms, and another division would give other shares.", "caution": "Some of these results are doubtful; see the notes after them.", "zero_of_the_shifts": "The blank only adds HfO₂ to HfO₂, which should shift nothing, yet its vacuum step lies 0.26 ± 0.05 V from that of the stack with no layer, for an unknown cause. So the zero of these shifts is unsure by about that much, and those from the blank were mostly more negative than the measured ones.", "threshold_shift_of_all_cells_V": {"mean": -0.443, "standard_error": 0.072, "cells": 127, "mean_from_the_stack_with_no_layer": -0.181}, "r2SCAN": {"vacuum_step_hafnia_less_silica_eV": -0.584, "slab_gap_eV": 3.511, "highest_filled_state_shares": {"O": 0.96, "Si": 0.0, "Hf": 0.04, "Nd": 0.0, "In": 0.0}, "lowest_empty_state_shares": {"O": 0.57, "Si": 0.04, "Hf": 0.06, "Nd": 0.04, "In": 0.3}, "threshold_shift_V": -1.419, "largest_force_left_eV_per_angstrom": 0.097, "dopants": {"In": {"effective_coordination_number": 4.46, "oxygen_bond_angstrom": 2.103, "share_of_its_oxygens_on_Si": 0.37, "share_of_its_oxygens_on_Hf": 0.63}, "Nd": {"effective_coordination_number": 5.08, "oxygen_bond_angstrom": 2.369, "share_of_its_oxygens_on_Si": 0.47, "share_of_its_oxygens_on_Hf": 0.58}}, "Si_O_Si_bridges": 41, "oxygens_on_one_Si": 14, "O_O_bonds": 0}, "structure_from_the_learned_potentials": {"cell_angstrom": [10.5, 10.5, 30.0], "elements": "O O Si O Si Si Si O O O O Si O O O O O O O Si O Si O Si O Si Si O O Si O Si O O O O O Si O O Si O Si Si O O Si O O O O Si Si O O O Si O Si O O O O O O O O Si O Si Si O Hf O O Hf O Hf O O Hf O Hf O O O O O Hf Hf O O Hf O O O O Hf O O Hf O O O O O O O Hf Hf O O O O Hf O Hf O Hf Hf O O Hf Hf Hf O O Hf O O Hf O Hf O O O O Hf O Hf O O O O O Nd O O In O O O Nd O In O In Nd Nd O In O O O", "tags": "01110001101101101001010101101101101111000100010111111011000110001001110122111111122221211221121121211211112212212122222112221121222221112211212111111111111111111111", "positions_angstrom": [[1.367, 3.552, 9.24], [2.269, 6.28, 13.001], [6.893, 4.867, 9.765], [5.429, 2.523, 11.762], [2.68, 0.043, 7.444], [1.785, 3.06, 7.743], [7.221, 2.867, 6.128], [5.262, 0.301, 10.348], [1.496, 1.897, 13.992], [1.906, 1.447, 7.676], [6.487, 8.679, 11.582], [2.92, 9.715, 12.023], [5.672, 4.278, 8.831], [0.78, 4.386, 14.166], [7.002, 10.256, 14.844], [3.459, 10.0, 8.79], [3.298, 4.032, 13.366], [0.466, 3.497, 6.818], [2.461, 7.602, 8.77], [1.781, 3.364, 13.383], [6.526, 1.433, 5.727], [4.437, 6.448, 16.847], [8.234, 2.994, 7.48], [6.7, 10.109, 10.66], [9.153, 5.465, 6.75], [6.24, 6.992, 11.957], [0.313, 1.6, 15.098], [6.089, 9.77, 6.961], [9.372, 9.654, 11.753], [4.431, 1.412, 11.182], [8.081, 5.749, 9.069], [0.276, 9.338, 11.108], [3.814, 0.501, 12.378], [5.876, 3.805, 6.341], [1.3, 3.328, 11.821], [1.494, 10.324, 11.56], [6.25, 6.063, 10.649], [2.309, 3.522, 10.562], [10.291, 7.312, 8.064], [7.688, 7.738, 7.539], [4.943, 3.433, 7.652], [1.753, 10.347, 17.287], [8.811, 6.591, 7.871], [9.366, 3.856, 6.598], [3.839, 0.305, 6.297], [3.603, 8.639, 10.951], [5.399, 0.698, 6.693], [3.212, 4.865, 10.921], [7.612, 2.678, 13.244], [9.514, 2.556, 14.918], [3.522, 6.131, 15.6], [1.46, 7.68, 13.062], [7.051, 2.424, 11.773], [5.242, 8.067, 8.751], [7.503, 3.672, 10.749], [0.403, 7.545, 14.281], [3.756, 8.474, 9.322], [8.5, 3.417, 5.209], [6.584, 8.789, 8.128], [3.293, 2.235, 10.379], [0.686, 7.831, 11.671], [1.533, 9.385, 7.148], [3.312, 3.668, 7.441], [7.314, 9.8, 9.177], [10.148, 0.111, 14.997], [0.505, 9.265, 9.541], [5.182, 1.82, 7.884], [2.264, 1.402, 17.139], [7.461, 0.876, 11.362], [3.537, 5.404, 12.443], [1.046, 8.33, 8.327], [2.576, 8.827, 13.341], [8.494, 9.598, 23.257], [4.996, 0.533, 24.784], [0.904, 2.095, 16.535], [8.484, 0.204, 19.372], [1.403, 9.274, 21.162], [5.194, 5.256, 19.392], [8.484, 9.33, 21.014], [5.16, 9.285, 21.111], [10.274, 2.651, 20.666], [10.242, 5.465, 22.976], [1.49, 4.346, 23.261], [3.244, 0.21, 22.972], [3.242, 5.457, 22.966], [9.923, 6.584, 19.063], [10.244, 0.215, 22.964], [6.701, 2.705, 16.135], [6.619, 9.464, 16.78], [6.744, 6.933, 24.357], [1.492, 0.532, 24.785], [8.562, 5.231, 15.712], [1.421, 0.042, 19.518], [1.49, 2.974, 24.735], [6.818, 3.98, 19.218], [8.493, 4.032, 21.223], [4.989, 2.975, 24.739], [7.919, 1.444, 15.471], [3.242, 2.931, 22.779], [6.941, 9.136, 18.882], [6.702, 2.598, 20.708], [8.491, 5.785, 24.791], [3.208, 9.433, 19.345], [1.538, 4.049, 21.007], [4.806, 1.597, 20.733], [1.545, 1.487, 20.983], [10.243, 8.188, 22.778], [6.743, 8.186, 22.774], [6.809, 7.973, 20.602], [10.244, 6.935, 24.363], [4.993, 5.784, 24.78], [5.006, 6.815, 20.682], [10.244, 2.939, 22.777], [4.974, 4.116, 21.127], [3.244, 6.93, 24.354], [3.243, 8.183, 22.77], [10.245, 1.682, 24.359], [6.745, 0.214, 22.967], [6.744, 1.68, 24.362], [3.17, 2.757, 20.605], [10.242, 1.223, 19.167], [8.494, 0.532, 24.785], [1.493, 9.597, 23.256], [3.244, 1.68, 24.363], [10.238, 7.877, 20.626], [5.195, 0.197, 17.285], [8.493, 8.227, 24.731], [3.29, 7.997, 20.689], [4.992, 8.225, 24.728], [8.495, 2.974, 24.733], [4.993, 4.342, 23.26], [6.744, 5.461, 22.969], [8.494, 4.349, 23.262], [8.247, 8.149, 16.136], [8.503, 1.557, 20.943], [6.956, 6.48, 18.92], [1.496, 8.225, 24.729], [4.995, 9.596, 23.256], [6.779, 1.273, 19.195], [8.523, 5.255, 19.656], [1.495, 5.784, 24.786], [3.769, 6.564, 18.342], [6.738, 2.935, 22.782], [10.009, 3.949, 19.127], [7.447, 6.74, 12.997], [8.843, 4.609, 13.749], [5.547, 7.635, 16.542], [2.57, 1.668, 18.744], [7.325, 6.344, 16.768], [8.25, 0.289, 17.155], [3.809, 3.832, 18.843], [4.819, 6.392, 12.612], [8.492, 8.84, 13.673], [0.982, 6.7, 16.961], [5.025, 0.028, 19.345], [10.276, 9.228, 19.07], [1.56, 5.91, 15.246], [1.423, 5.307, 18.753], [0.018, 8.788, 16.725], [3.423, 2.069, 16.265], [5.022, 2.868, 17.178], [8.441, 6.769, 21.064], [5.455, 5.136, 17.105], [1.64, 6.882, 20.443]]}, "structure_after_r2SCAN": {"cell_angstrom": [10.5, 10.5, 30.0], "elements": "O O Si O Si Si Si O O O O Si O O O O O O O Si O Si O Si O Si Si O O Si O Si O O O O O Si O O Si O Si Si O O Si O O O O Si Si O O O Si O Si O O O O O O O O Si O Si Si O Hf O O Hf O Hf O O Hf O Hf O O O O O Hf Hf O O Hf O O O O Hf O O Hf O O O O O O O Hf Hf O O O O Hf O Hf O Hf Hf O O Hf Hf Hf O O Hf O O Hf O Hf O O O O Hf O Hf O O O O O Nd O O In O O O Nd O In O In Nd Nd O In O O O", "tags": "01110001101101101001010101101101101111000100010111111011000110001001110122111111122221211221121121211211112212212122222112221121222221112211212111111111111111111111", "positions_angstrom": [[1.367, 3.552, 9.24], [2.338, 6.31, 13.046], [6.899, 4.861, 9.77], [5.48, 2.521, 11.798], [2.68, 0.043, 7.444], [1.785, 3.06, 7.743], [7.221, 2.867, 6.128], [5.298, 0.317, 10.361], [1.594, 1.9, 13.975], [1.906, 1.447, 7.676], [6.512, 8.677, 11.587], [2.924, 9.738, 12.019], [5.672, 4.278, 8.831], [0.844, 4.408, 14.173], [7.158, 10.25, 14.883], [3.459, 10.0, 8.79], [3.353, 4.053, 13.358], [0.466, 3.497, 6.818], [2.461, 7.602, 8.77], [1.839, 3.377, 13.385], [6.526, 1.433, 5.727], [4.57, 6.477, 16.896], [8.234, 2.994, 7.48], [6.734, 10.114, 10.68], [9.153, 5.465, 6.75], [6.312, 7.004, 11.988], [0.434, 1.53, 15.08], [6.089, 9.77, 6.961], [9.385, 9.567, 11.791], [4.47, 1.434, 11.194], [8.081, 5.749, 9.069], [0.29, 9.322, 11.118], [3.821, 0.524, 12.369], [5.876, 3.805, 6.341], [1.34, 3.342, 11.827], [1.495, 10.337, 11.551], [6.307, 6.053, 10.689], [2.334, 3.545, 10.562], [10.291, 7.312, 8.064], [7.688, 7.738, 7.539], [4.943, 3.433, 7.652], [1.938, 10.324, 17.307], [8.811, 6.591, 7.871], [9.366, 3.856, 6.598], [3.839, 0.305, 6.297], [3.607, 8.656, 10.947], [5.399, 0.698, 6.693], [3.222, 4.905, 10.921], [7.686, 2.748, 13.219], [9.629, 2.482, 14.87], [3.638, 6.161, 15.653], [1.501, 7.695, 13.079], [7.105, 2.439, 11.771], [5.242, 8.067, 8.751], [7.525, 3.65, 10.697], [0.425, 7.554, 14.285], [3.756, 8.474, 9.322], [8.5, 3.417, 5.209], [6.584, 8.789, 8.128], [3.346, 2.276, 10.379], [0.772, 7.827, 11.659], [1.533, 9.385, 7.148], [3.312, 3.668, 7.441], [7.314, 9.8, 9.177], [10.32, 0.019, 15.003], [0.505, 9.265, 9.541], [5.182, 1.82, 7.884], [2.406, 1.393, 17.13], [7.509, 0.888, 11.361], [3.584, 5.429, 12.447], [1.046, 8.33, 8.327], [2.595, 8.863, 13.348], [8.741, 9.604, 23.295], [5.243, 0.54, 24.823], [1.013, 2.021, 16.517], [8.715, 0.234, 19.415], [1.624, 9.302, 21.186], [5.414, 5.267, 19.423], [8.72, 9.343, 21.04], [5.396, 9.301, 21.153], [10.519, 2.675, 20.694], [10.488, 5.472, 23.014], [1.736, 4.353, 23.299], [3.491, 0.216, 23.011], [3.489, 5.464, 23.005], [10.167, 6.617, 19.131], [10.491, 0.222, 23.003], [6.821, 2.741, 16.147], [6.775, 9.486, 16.846], [6.99, 6.94, 24.396], [1.738, 0.538, 24.824], [8.728, 5.257, 15.774], [1.64, 0.046, 19.529], [1.736, 2.98, 24.774], [7.056, 4.011, 19.254], [8.741, 4.048, 21.249], [5.235, 2.982, 24.778], [8.029, 1.451, 15.529], [3.488, 2.938, 22.817], [7.136, 9.162, 18.916], [6.941, 2.634, 20.75], [8.737, 5.792, 24.83], [3.447, 9.464, 19.385], [1.785, 4.076, 21.033], [5.029, 1.633, 20.772], [1.787, 1.497, 20.995], [10.489, 8.195, 22.817], [6.989, 8.193, 22.813], [7.039, 7.984, 20.649], [10.49, 6.942, 24.402], [5.24, 5.791, 24.819], [5.237, 6.838, 20.698], [10.491, 2.946, 22.816], [5.22, 4.144, 21.152], [3.49, 6.937, 24.392], [3.49, 8.19, 22.808], [10.491, 1.688, 24.397], [6.991, 0.221, 23.006], [6.99, 1.686, 24.401], [3.385, 2.772, 20.637], [10.466, 1.249, 19.199], [8.741, 0.539, 24.823], [1.74, 9.604, 23.295], [3.49, 1.687, 24.402], [10.463, 7.909, 20.675], [5.414, 0.31, 17.328], [8.739, 8.234, 24.769], [3.53, 8.019, 20.728], [5.239, 8.232, 24.767], [8.742, 2.98, 24.771], [5.239, 4.349, 23.298], [6.99, 5.468, 23.007], [8.74, 4.356, 23.301], [8.414, 8.175, 16.193], [8.745, 1.581, 20.976], [7.186, 6.504, 18.953], [1.742, 8.232, 24.768], [5.241, 9.603, 23.295], [7.004, 1.289, 19.264], [8.764, 5.277, 19.694], [1.742, 5.791, 24.825], [3.917, 6.577, 18.402], [6.985, 2.942, 22.82], [10.276, 3.991, 19.167], [7.54, 6.756, 13.021], [8.95, 4.568, 13.818], [5.674, 7.686, 16.607], [2.755, 1.688, 18.722], [7.472, 6.363, 16.809], [8.426, 0.323, 17.19], [4.006, 3.855, 18.87], [4.88, 6.402, 12.626], [8.606, 8.797, 13.782], [1.142, 6.739, 16.995], [5.246, 0.063, 19.406], [10.492, 9.242, 19.08], [1.659, 5.914, 15.283], [1.641, 5.402, 18.855], [0.174, 8.802, 16.782], [3.528, 2.11, 16.238], [5.14, 2.83, 17.208], [8.665, 6.78, 21.107], [5.61, 5.176, 17.143], [1.874, 6.91, 20.519]]}, "notes_on_the_results": {"known_limit": "Where our DFT code holds a lanthanide's 4f shell in the core, it uses pslibrary's PAW files with an added f projector. That projector was set by agreement with VASP, so a repeat in VASP isn't wholly independent. "}, "run_times": ["melt and quench of 2 cells with the learned potential PET-MAD, 64 runs (164 atoms): 2,757 to 4,960 s each on 4 vCPUs (AMD EPYC, Intel Xeon).", "r²SCAN relaxation in our DFT code, 127 runs (164 atoms): 118 to 1,465 s each on 16 vCPUs (AMD EPYC, Intel Xeon).", "HSE06 single point in our DFT code, 4 runs (164 atoms): 840 to 1,235 s each on 16 vCPUs (Intel Xeon)."]}